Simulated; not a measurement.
{"formula": "Sc2ZrZn6", "space_group": "P6/mmm", "property": "plasma frequency and Fermi velocity", "method": {"name": "r²SCAN", "program": "The DFT code and BoltzTraP2 26.3.1", "known_error": "In our tests on 28 metals, its plasma frequencies missed the measured ones by 13% in the median and were mostly too high, most of all in the magnets Fe and FeSn, at 1.7 and 2.6 times the measured."}, "notes": ["BoltzTraP2 interpolated the bands from 300 irreducible k-points. The sums over the Fermi surface are at 300 K, without spin–orbit coupling. The plasma frequency is Drude's, unscreened. All electrons are taken to have one mean free path λ, which isn't calculated. Correlations that make electrons heavier are left out.", "These are the figures of the magnetic order that is given, and can change much with that order."], "caution": "The crystal's structure or ground state is in some doubt; see the notes after the results.", "values": {"plasma_frequency_eV": 4.52, "rms_fermi_velocity_1e5_m_per_s": 4.99, "resistivity_times_mean_free_path_1e-16_ohm_m2": 12.8, "lowest_plasma_frequency_eV": 3.77, "highest_plasma_frequency_eV": 5.73, "resistivity_times_mean_free_path_along_best_axis_1e-16_ohm_m2": 8.12, "resistivity_times_mean_free_path_along_worst_axis_1e-16_ohm_m2": 18.1, "spin_polarisation_of_current_percent": -14}, "structure": {"cell": {"a": 7.459, "c": 3.188}, "sites": [["Sc", "2c", "1/3", "2/3", 0], ["Zr", "1a", 0, 0, 0], ["Zn", "6k", 0.3336, 0, 0.5]], "relaxed_in": "r²SCAN", "starting_structure": "a calculated one from the Alexandria database"}, "ground_state": {"method": "r²SCAN", "program": "dft", "energy_above_hull_meV_per_atom": 9, "magnetic_order": "ferromagnetic"}, "notes_on_the_results": {"notes": ["The plasma frequency is 3.77 eV in the ab plane and 5.73 along c, with a root mean square of 4.52.", "The resistivity times λ is 18.1 × 10⁻¹⁶ Ω m² in the ab plane and 8.12 along c, with a harmonic mean of 12.8.", "The mean plasma frequency is 2.96 eV for the majority spin and 3.41 eV for the minority spin, which add in squares. In these sums the two spins have 0.28 and 0.26 states per eV and atom, with root-mean-square velocities of 4.52 and 5.44 × 10⁵ m/s. With one relaxation time, the current's spin polarisation is 14%, in favour of the minority spin.", "The remaining notes are on the crystal's structure and ground state.", "DFT often gives a metal weak moments that the real one lacks, so this one's may not be real."]}, "run_times": {"this_property": ["r²SCAN single point with band energies, 5 runs (9 atoms, 784 k-points, spin-polarised): from 16 s (bands at 64 k-points) to 29 s (bands at 320 k-points) on 16 vCPUs (AMD EPYC), summing to 1.8 min.", "BoltzTraP2, band interpolation and Boltzmann transport, 3 runs (9 atoms): from 8 s (16 bands, 64 irreducible k-points) to 11 s (16 bands, 300 irreducible k-points) on 4 vCPUs (AMD EPYC), summing to 27 s.", "Together these used 31 vCPU-minutes."]}}